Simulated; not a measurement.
{"series": "Oxygen vacancies in amorphous In–Ga–Zn oxides with In:Ga = 1:1", "what_changes": "Zn's share of the cations, and the rate of cooling where the members' names differ in it", "about": "These values are gathered from the members' own records, and the series may have further members that aren't given here. A pair of members is compared in the methods that have both. The methods disagree on it if two put it in opposite orders, each by more than any stated margin, and it's otherwise too close to tell if one is within that margin. Signs are counted likewise. A percentage is null where the mean size is within the margin. Agreement between methods doesn't show that they're right.", "quantities": [{"quantity": "the share of sites that aren't at charge +2 with the Fermi level at the conduction edge, before any hop, in %", "methods_and_checks": ["Plane-wave PAW DFT, in periodic amorphous cells of about 72 metal atoms that a learned potential quenched and r²SCAN relaxed. r²SCAN found the structures, and the hybrids are single points there. DD-PBE0 has 1/ε∞ of exact exchange, and HISS is a double range-separated hybrid. \"HSE06, relaxed\" is no single point, but has each structure converged again in HSE06. At each charge DFT relaxed starting structures about the site, and for a full shell that stayed there a learned potential proposed more. The lowest form at the site was taken, which needn't be the lowest in the cell. Where hops were searched, it then settled, step by step, into any lower minimum that it reaches with its electrons kept, either over less than 0.2 eV or, if that minimum is no hop away, by a way no higher than its lowest hop. Values are for the settled form unless they say otherwise. A vacancy lies at that O site of the perfect film which is left over when all O are matched to those by the least movement, so it can move while trapped electrons stay on some of the same metals. An ionised one often settles at another site, and its main level then includes that move. Annealing, which wasn't done, would let an ionised one find lower sites and the glass close up further about it, and so raise its levels. A formation energy has the Fermi level at the conduction edge, counts O from ½O₂ and H from ½H₂ at rest, and has Kumagai and Oba's correction for a charge's images. A level (q/q′) is the Fermi level at which those charges tie. Levels are counted from the same method's conduction edge in the perfect cell, with its atoms at rest, so a negative one is in the gap and a positive one in the band. A site that traps nothing in r²SCAN counts as a donor in the hybrids too, in which no search was made. From each method's conduction edge, 29 levels lay on average 0.57 eV higher in r²SCAN than in the RPA with G₀W₀'s edge, and 0.40 higher in HSE06 (19 and 14% of G₀W₀'s gap). DD-PBE0's and HISS's differed from the RPA's by 2 and 5% of it (root mean squares), though their gaps are 17% wider. In a larger sample r²SCAN's offset from the RPA was about 60% greater in Ga₂O₃ than in In-rich films, and HSE06's 35% (from seven and eight levels), so both probably understate a fall in levels with Ga. Shallow forms may ionise in a larger cell, and are commonest in films with little Ga. We found no measured thermodynamic level or formation energy of this defect in an amorphous film, so those and their trends with composition are unchecked. In crystalline ZnO, each method makes the vacancy deep, with no stable +1 charge, as is observed. Its filled level's depth there was 32% (1.0 eV) less than its absorption peak's energy in HSE06, which misses our bar of 0.8 eV, and 9 to 11% less in DD-PBE0 and HISS. With no bar set, 53 neutral vacancies' filled levels in amorphous InGaZnO₄ were compared with the mean optical depths of states in two sorts of transistor, which were put down to vacancies only by comparison with DFT. On average HSE06's were 17 and 31% too shallow, DD-PBE0's 36 and 13% too deep, and HISS's within 15%. HSE06's gap of amorphous InGaZnO₄ is 21% under measured ones, and DD-PBE0's and HISS's are 8 to 9% over."], "members": [{"member": "In:Ga:Zn = 1:1:0, cooled at 10 K/ps", "note": "Of 32 sites.", "r²SCAN": 9.0, "HSE06": 19.0, "DD-PBE0": 62.0, "HISS": 41.0}, {"member": "In:Ga:Zn = 1:1:1, cooled at 10 K/ps", "note": "Of 64 sites.", "r²SCAN": 14.0, "HSE06": 34.0, "DD-PBE0": 73.0, "HISS": 59.0}, {"member": "In:Ga:Zn = 1:1:2, cooled at 30 K/ps", "note": "Of 32 sites.", "r²SCAN": 19.0, "HSE06": 53.0, "DD-PBE0": 97.0, "HISS": 84.0}, {"member": "In:Ga:Zn = 1:1:4, cooled at 10 K/ps", "note": "Of 24 sites.", "r²SCAN": 25.0, "HSE06": 50.0, "DD-PBE0": 79.0, "HISS": 71.0}], "agreement": {"margin": 14.0, "all methods": {"on_each_member's_sign": {"agree": 2, "disagree": 0, "too_close_to_tell": 2}, "on_each_pair's_order": {"agree": 1, "disagree": 0, "too_close_to_tell": 5}}, "HSE06 against r²SCAN": {"on_each_member's_sign": {"agree": 2, "disagree": 0, "too_close_to_tell": 2}, "on_each_pair's_order": {"agree": 1, "disagree": 0, "too_close_to_tell": 5}, "mean_difference": 22.2, "mean_absolute_difference_as_percent_of_the_mean_size": 132.8, "mean_absolute_difference_in_changes_between_members_as_percent_of_their_mean_size": null}, "DD-PBE0 against r²SCAN": {"on_each_member's_sign": {"agree": 2, "disagree": 0, "too_close_to_tell": 2}, "on_each_pair's_order": {"agree": 1, "disagree": 0, "too_close_to_tell": 5}, "mean_difference": 61.0, "mean_absolute_difference_as_percent_of_the_mean_size": 364.2, "mean_absolute_difference_in_changes_between_members_as_percent_of_their_mean_size": null}, "HISS against r²SCAN": {"on_each_member's_sign": {"agree": 2, "disagree": 0, "too_close_to_tell": 2}, "on_each_pair's_order": {"agree": 1, "disagree": 0, "too_close_to_tell": 5}, "mean_difference": 47.0, "mean_absolute_difference_as_percent_of_the_mean_size": 280.6, "mean_absolute_difference_in_changes_between_members_as_percent_of_their_mean_size": null}}}, {"quantity": "the mean over sites of the level (+2/0) from the conduction edge, in eV", "methods_and_checks": ["Plane-wave PAW DFT, in periodic amorphous cells of about 72 metal atoms that a learned potential quenched and r²SCAN relaxed. r²SCAN found the structures, and the hybrids are single points there. DD-PBE0 has 1/ε∞ of exact exchange, and HISS is a double range-separated hybrid. \"HSE06, relaxed\" is no single point, but has each structure converged again in HSE06. At each charge DFT relaxed starting structures about the site, and for a full shell that stayed there a learned potential proposed more. The lowest form at the site was taken, which needn't be the lowest in the cell. Where hops were searched, it then settled, step by step, into any lower minimum that it reaches with its electrons kept, either over less than 0.2 eV or, if that minimum is no hop away, by a way no higher than its lowest hop. Values are for the settled form unless they say otherwise. A vacancy lies at that O site of the perfect film which is left over when all O are matched to those by the least movement, so it can move while trapped electrons stay on some of the same metals. An ionised one often settles at another site, and its main level then includes that move. Annealing, which wasn't done, would let an ionised one find lower sites and the glass close up further about it, and so raise its levels. A formation energy has the Fermi level at the conduction edge, counts O from ½O₂ and H from ½H₂ at rest, and has Kumagai and Oba's correction for a charge's images. A level (q/q′) is the Fermi level at which those charges tie. Levels are counted from the same method's conduction edge in the perfect cell, with its atoms at rest, so a negative one is in the gap and a positive one in the band. A site that has no such form, as one that traps nothing, has no value. Two sites of a cell that give the same values, as where they lead to one form, count once. The methods share their sites, so they can agree on a difference that is only the sites' scatter, and the margin is only about one standard error of a difference. From each method's conduction edge, 29 levels lay on average 0.57 eV higher in r²SCAN than in the RPA with G₀W₀'s edge, and 0.40 higher in HSE06 (19 and 14% of G₀W₀'s gap). DD-PBE0's and HISS's differed from the RPA's by 2 and 5% of it (root mean squares), though their gaps are 17% wider. In a larger sample r²SCAN's offset from the RPA was about 60% greater in Ga₂O₃ than in In-rich films, and HSE06's 35% (from seven and eight levels), so both probably understate a fall in levels with Ga. Shallow forms may ionise in a larger cell, and are commonest in films with little Ga. We found no measured thermodynamic level or formation energy of this defect in an amorphous film, so those and their trends with composition are unchecked. In crystalline ZnO, each method makes the vacancy deep, with no stable +1 charge, as is observed. Its filled level's depth there was 32% (1.0 eV) less than its absorption peak's energy in HSE06, which misses our bar of 0.8 eV, and 9 to 11% less in DD-PBE0 and HISS. With no bar set, 53 neutral vacancies' filled levels in amorphous InGaZnO₄ were compared with the mean optical depths of states in two sorts of transistor, which were put down to vacancies only by comparison with DFT. On average HSE06's were 17 and 31% too shallow, DD-PBE0's 36 and 13% too deep, and HISS's within 15%. HSE06's gap of amorphous InGaZnO₄ is 21% under measured ones, and DD-PBE0's and HISS's are 8 to 9% over."], "members": [{"member": "In:Ga:Zn = 1:1:0, cooled at 10 K/ps", "note": "Over 30 of 32 sites, with a standard error of about 0.08. At 1 of those 30 sites it rests on a form that is shallow in r²SCAN, with a filled level over the conduction edge or within 0.3 eV of it, and half or more of such forms ionised in a larger cell.", "r²SCAN": 0.51, "HSE06": 0.33, "DD-PBE0": -0.05, "HISS": 0.05, "HSE06, relaxed": 0.3}, {"member": "In:Ga:Zn = 1:1:1, cooled at 10 K/ps", "note": "Over 64 of 64 sites, with a standard error of about 0.04. At 6 of those 64 sites it rests on a form that is shallow in r²SCAN, with a filled level over the conduction edge or within 0.3 eV of it, and half or more of such forms ionised in a larger cell.", "r²SCAN": 0.36, "HSE06": 0.16, "DD-PBE0": -0.23, "HISS": -0.13, "HSE06, relaxed": 0.13}, {"member": "In:Ga:Zn = 1:1:2, cooled at 30 K/ps", "note": "Over 30 of 32 sites, with a standard error of about 0.05. At 1 of those 30 sites it rests on a form that is shallow in r²SCAN, with a filled level over the conduction edge or within 0.3 eV of it, and half or more of such forms ionised in a larger cell.", "r²SCAN": 0.21, "HSE06": -0.01, "DD-PBE0": -0.41, "HISS": -0.31, "HSE06, relaxed": -0.04}, {"member": "In:Ga:Zn = 1:1:4, cooled at 10 K/ps", "note": "Over 24 of 24 sites, with a standard error of about 0.07. At 2 of those 24 sites it rests on a form that is shallow in r²SCAN, with a filled level over the conduction edge or within 0.3 eV of it, and half or more of such forms ionised in a larger cell.", "r²SCAN": 0.25, "HSE06": 0.03, "DD-PBE0": -0.34, "HISS": -0.25, "HSE06, relaxed": 0.01}], "agreement": {"margin": 0.11, "all methods": {"on_each_member's_sign": {"agree": 0, "disagree": 3, "too_close_to_tell": 1}, "on_each_pair's_order": {"agree": 4, "disagree": 0, "too_close_to_tell": 2}}, "HSE06 against r²SCAN": {"on_each_member's_sign": {"agree": 2, "disagree": 0, "too_close_to_tell": 2}, "on_each_pair's_order": {"agree": 4, "disagree": 0, "too_close_to_tell": 2}, "mean_difference": -0.205, "mean_absolute_difference_as_percent_of_the_mean_size": 61.7, "mean_absolute_difference_in_changes_between_members_as_percent_of_their_mean_size": 13.9}, "DD-PBE0 against r²SCAN": {"on_each_member's_sign": {"agree": 0, "disagree": 3, "too_close_to_tell": 1}, "on_each_pair's_order": {"agree": 4, "disagree": 0, "too_close_to_tell": 2}, "mean_difference": -0.59, "mean_absolute_difference_as_percent_of_the_mean_size": 177.4, "mean_absolute_difference_in_changes_between_members_as_percent_of_their_mean_size": 17.8}, "HISS against r²SCAN": {"on_each_member's_sign": {"agree": 0, "disagree": 3, "too_close_to_tell": 1}, "on_each_pair's_order": {"agree": 4, "disagree": 0, "too_close_to_tell": 2}, "mean_difference": -0.492, "mean_absolute_difference_as_percent_of_the_mean_size": 148.1, "mean_absolute_difference_in_changes_between_members_as_percent_of_their_mean_size": 18.8}, "HSE06, relaxed against r²SCAN": {"on_each_member's_sign": {"agree": 2, "disagree": 0, "too_close_to_tell": 2}, "on_each_pair's_order": {"agree": 4, "disagree": 0, "too_close_to_tell": 2}, "mean_difference": -0.232, "mean_absolute_difference_as_percent_of_the_mean_size": 69.9, "mean_absolute_difference_in_changes_between_members_as_percent_of_their_mean_size": 12.9}}}, {"quantity": "the mean over sites of the level (+2/0) from the conduction edge once each charge has made the most downhill of its lowest few hops, if any, in eV", "methods_and_checks": ["Plane-wave PAW DFT, in periodic amorphous cells of about 72 metal atoms that a learned potential quenched and r²SCAN relaxed. r²SCAN found the structures, and the hybrids are single points there. DD-PBE0 has 1/ε∞ of exact exchange, and HISS is a double range-separated hybrid. \"HSE06, relaxed\" is no single point, but has each structure converged again in HSE06. At each charge DFT relaxed starting structures about the site, and for a full shell that stayed there a learned potential proposed more. The lowest form at the site was taken, which needn't be the lowest in the cell. Where hops were searched, it then settled, step by step, into any lower minimum that it reaches with its electrons kept, either over less than 0.2 eV or, if that minimum is no hop away, by a way no higher than its lowest hop. Values are for the settled form unless they say otherwise. A vacancy lies at that O site of the perfect film which is left over when all O are matched to those by the least movement, so it can move while trapped electrons stay on some of the same metals. An ionised one often settles at another site, and its main level then includes that move. Annealing, which wasn't done, would let an ionised one find lower sites and the glass close up further about it, and so raise its levels. A formation energy has the Fermi level at the conduction edge, counts O from ½O₂ and H from ½H₂ at rest, and has Kumagai and Oba's correction for a charge's images. A level (q/q′) is the Fermi level at which those charges tie. Levels are counted from the same method's conduction edge in the perfect cell, with its atoms at rest, so a negative one is in the gap and a positive one in the band. A site that has no such form, as one that traps nothing, has no value. Two sites of a cell that give the same values, as where they lead to one form, count once. The methods share their sites, so they can agree on a difference that is only the sites' scatter, and the margin is only about one standard error of a difference. From each method's conduction edge, 29 levels lay on average 0.57 eV higher in r²SCAN than in the RPA with G₀W₀'s edge, and 0.40 higher in HSE06 (19 and 14% of G₀W₀'s gap). DD-PBE0's and HISS's differed from the RPA's by 2 and 5% of it (root mean squares), though their gaps are 17% wider. In a larger sample r²SCAN's offset from the RPA was about 60% greater in Ga₂O₃ than in In-rich films, and HSE06's 35% (from seven and eight levels), so both probably understate a fall in levels with Ga. Shallow forms may ionise in a larger cell, and are commonest in films with little Ga. We found no measured thermodynamic level or formation energy of this defect in an amorphous film, so those and their trends with composition are unchecked. In crystalline ZnO, each method makes the vacancy deep, with no stable +1 charge, as is observed. Its filled level's depth there was 32% (1.0 eV) less than its absorption peak's energy in HSE06, which misses our bar of 0.8 eV, and 9 to 11% less in DD-PBE0 and HISS. With no bar set, 53 neutral vacancies' filled levels in amorphous InGaZnO₄ were compared with the mean optical depths of states in two sorts of transistor, which were put down to vacancies only by comparison with DFT. On average HSE06's were 17 and 31% too shallow, DD-PBE0's 36 and 13% too deep, and HISS's within 15%. HSE06's gap of amorphous InGaZnO₄ is 21% under measured ones, and DD-PBE0's and HISS's are 8 to 9% over."], "members": [{"member": "In:Ga:Zn = 1:1:0, cooled at 10 K/ps", "note": "Over 31 of 32 sites, with a standard error of about 0.07. At 1 of those 31 sites it rests on a form that is shallow in r²SCAN, with a filled level over the conduction edge or within 0.3 eV of it, and half or more of such forms ionised in a larger cell.", "r²SCAN": 0.52, "HSE06": 0.35, "DD-PBE0": -0.03, "HISS": 0.07, "HSE06, relaxed": 0.31}, {"member": "In:Ga:Zn = 1:1:1, cooled at 10 K/ps", "note": "Over 60 of 64 sites, with a standard error of about 0.04. At 4 of those 60 sites it rests on a form that is shallow in r²SCAN, with a filled level over the conduction edge or within 0.3 eV of it, and half or more of such forms ionised in a larger cell.", "r²SCAN": 0.47, "HSE06": 0.27, "DD-PBE0": -0.13, "HISS": -0.04, "HSE06, relaxed": 0.24}, {"member": "In:Ga:Zn = 1:1:2, cooled at 30 K/ps", "note": "Over 31 of 32 sites, with a standard error of about 0.06. At 1 of those 31 sites it rests on a form that is shallow in r²SCAN, with a filled level over the conduction edge or within 0.3 eV of it, and half or more of such forms ionised in a larger cell.", "r²SCAN": 0.29, "HSE06": 0.08, "DD-PBE0": -0.33, "HISS": -0.21, "HSE06, relaxed": 0.05}, {"member": "In:Ga:Zn = 1:1:4, cooled at 10 K/ps", "note": "Over 23 of 24 sites, with a standard error of about 0.06. At 2 of those 23 sites it rests on a form that is shallow in r²SCAN, with a filled level over the conduction edge or within 0.3 eV of it, and half or more of such forms ionised in a larger cell.", "r²SCAN": 0.39, "HSE06": 0.18, "DD-PBE0": -0.19, "HISS": -0.09, "HSE06, relaxed": 0.16}], "agreement": {"margin": 0.11, "all methods": {"on_each_member's_sign": {"agree": 0, "disagree": 3, "too_close_to_tell": 1}, "on_each_pair's_order": {"agree": 3, "disagree": 0, "too_close_to_tell": 3}}, "HSE06 against r²SCAN": {"on_each_member's_sign": {"agree": 3, "disagree": 0, "too_close_to_tell": 1}, "on_each_pair's_order": {"agree": 3, "disagree": 0, "too_close_to_tell": 3}, "mean_difference": -0.198, "mean_absolute_difference_as_percent_of_the_mean_size": 47.3, "mean_absolute_difference_in_changes_between_members_as_percent_of_their_mean_size": 16.9}, "DD-PBE0 against r²SCAN": {"on_each_member's_sign": {"agree": 0, "disagree": 3, "too_close_to_tell": 1}, "on_each_pair's_order": {"agree": 3, "disagree": 0, "too_close_to_tell": 3}, "mean_difference": -0.588, "mean_absolute_difference_as_percent_of_the_mean_size": 140.7, "mean_absolute_difference_in_changes_between_members_as_percent_of_their_mean_size": 29.9}, "HISS against r²SCAN": {"on_each_member's_sign": {"agree": 0, "disagree": 1, "too_close_to_tell": 3}, "on_each_pair's_order": {"agree": 3, "disagree": 0, "too_close_to_tell": 3}, "mean_difference": -0.485, "mean_absolute_difference_as_percent_of_the_mean_size": 116.2, "mean_absolute_difference_in_changes_between_members_as_percent_of_their_mean_size": 26.0}, "HSE06, relaxed against r²SCAN": {"on_each_member's_sign": {"agree": 3, "disagree": 0, "too_close_to_tell": 1}, "on_each_pair's_order": {"agree": 3, "disagree": 0, "too_close_to_tell": 3}, "mean_difference": -0.228, "mean_absolute_difference_as_percent_of_the_mean_size": 54.5, "mean_absolute_difference_in_changes_between_members_as_percent_of_their_mean_size": 11.7}}}, {"quantity": "the mean over sites of the level (+2/0) from the conduction edge with both charges at the chosen site, before any settling elsewhere, in eV", "methods_and_checks": ["Plane-wave PAW DFT, in periodic amorphous cells of about 72 metal atoms that a learned potential quenched and r²SCAN relaxed. r²SCAN found the structures, and the hybrids are single points there. DD-PBE0 has 1/ε∞ of exact exchange, and HISS is a double range-separated hybrid. \"HSE06, relaxed\" is no single point, but has each structure converged again in HSE06. At each charge DFT relaxed starting structures about the site, and for a full shell that stayed there a learned potential proposed more. The lowest form at the site was taken, which needn't be the lowest in the cell. Where hops were searched, it then settled, step by step, into any lower minimum that it reaches with its electrons kept, either over less than 0.2 eV or, if that minimum is no hop away, by a way no higher than its lowest hop. Values are for the settled form unless they say otherwise. A vacancy lies at that O site of the perfect film which is left over when all O are matched to those by the least movement, so it can move while trapped electrons stay on some of the same metals. An ionised one often settles at another site, and its main level then includes that move. Annealing, which wasn't done, would let an ionised one find lower sites and the glass close up further about it, and so raise its levels. A formation energy has the Fermi level at the conduction edge, counts O from ½O₂ and H from ½H₂ at rest, and has Kumagai and Oba's correction for a charge's images. A level (q/q′) is the Fermi level at which those charges tie. Levels are counted from the same method's conduction edge in the perfect cell, with its atoms at rest, so a negative one is in the gap and a positive one in the band. A site that has no such form, as one that traps nothing, has no value. Two sites of a cell that give the same values, as where they lead to one form, count once. The methods share their sites, so they can agree on a difference that is only the sites' scatter, and the margin is only about one standard error of a difference. From each method's conduction edge, 29 levels lay on average 0.57 eV higher in r²SCAN than in the RPA with G₀W₀'s edge, and 0.40 higher in HSE06 (19 and 14% of G₀W₀'s gap). DD-PBE0's and HISS's differed from the RPA's by 2 and 5% of it (root mean squares), though their gaps are 17% wider. In a larger sample r²SCAN's offset from the RPA was about 60% greater in Ga₂O₃ than in In-rich films, and HSE06's 35% (from seven and eight levels), so both probably understate a fall in levels with Ga. Shallow forms may ionise in a larger cell, and are commonest in films with little Ga. We found no measured thermodynamic level or formation energy of this defect in an amorphous film, so those and their trends with composition are unchecked. In crystalline ZnO, each method makes the vacancy deep, with no stable +1 charge, as is observed. Its filled level's depth there was 32% (1.0 eV) less than its absorption peak's energy in HSE06, which misses our bar of 0.8 eV, and 9 to 11% less in DD-PBE0 and HISS. With no bar set, 53 neutral vacancies' filled levels in amorphous InGaZnO₄ were compared with the mean optical depths of states in two sorts of transistor, which were put down to vacancies only by comparison with DFT. On average HSE06's were 17 and 31% too shallow, DD-PBE0's 36 and 13% too deep, and HISS's within 15%. HSE06's gap of amorphous InGaZnO₄ is 21% under measured ones, and DD-PBE0's and HISS's are 8 to 9% over."], "members": [{"member": "In:Ga:Zn = 1:1:0, cooled at 10 K/ps", "note": "Over 28 of 32 sites, with a standard error of about 0.07. At 1 of those 28 sites it rests on a form that is shallow in r²SCAN, with a filled level over the conduction edge or within 0.3 eV of it, and half or more of such forms ionised in a larger cell.", "r²SCAN": 0.17, "HSE06": -0.02, "DD-PBE0": -0.41, "HISS": -0.34, "HSE06, relaxed": -0.06}, {"member": "In:Ga:Zn = 1:1:1, cooled at 10 K/ps", "note": "Over 61 of 64 sites, with a standard error of about 0.04. At 6 of those 61 sites it rests on a form that is shallow in r²SCAN, with a filled level over the conduction edge or within 0.3 eV of it, and half or more of such forms ionised in a larger cell.", "r²SCAN": 0.19, "HSE06": -0.01, "DD-PBE0": -0.4, "HISS": -0.31, "HSE06, relaxed": -0.04}, {"member": "In:Ga:Zn = 1:1:2, cooled at 30 K/ps", "note": "Over 29 of 32 sites, with a standard error of about 0.05. At 1 of those 29 sites it rests on a form that is shallow in r²SCAN, with a filled level over the conduction edge or within 0.3 eV of it, and half or more of such forms ionised in a larger cell.", "r²SCAN": 0.09, "HSE06": -0.12, "DD-PBE0": -0.53, "HISS": -0.42, "HSE06, relaxed": -0.15}, {"member": "In:Ga:Zn = 1:1:4, cooled at 10 K/ps", "note": "Over 24 of 24 sites, with a standard error of about 0.05. At 2 of those 24 sites it rests on a form that is shallow in r²SCAN, with a filled level over the conduction edge or within 0.3 eV of it, and half or more of such forms ionised in a larger cell.", "r²SCAN": 0.05, "HSE06": -0.18, "DD-PBE0": -0.56, "HISS": -0.48, "HSE06, relaxed": -0.21}], "agreement": {"margin": 0.1, "all methods": {"on_each_member's_sign": {"agree": 0, "disagree": 2, "too_close_to_tell": 2}, "on_each_pair's_order": {"agree": 2, "disagree": 0, "too_close_to_tell": 4}}, "HSE06 against r²SCAN": {"on_each_member's_sign": {"agree": 0, "disagree": 0, "too_close_to_tell": 4}, "on_each_pair's_order": {"agree": 2, "disagree": 0, "too_close_to_tell": 4}, "mean_difference": -0.207, "mean_absolute_difference_as_percent_of_the_mean_size": 166.0, "mean_absolute_difference_in_changes_between_members_as_percent_of_their_mean_size": null}, "DD-PBE0 against r²SCAN": {"on_each_member's_sign": {"agree": 0, "disagree": 2, "too_close_to_tell": 2}, "on_each_pair's_order": {"agree": 2, "disagree": 0, "too_close_to_tell": 4}, "mean_difference": -0.6, "mean_absolute_difference_as_percent_of_the_mean_size": 480.0, "mean_absolute_difference_in_changes_between_members_as_percent_of_their_mean_size": null}, "HISS against r²SCAN": {"on_each_member's_sign": {"agree": 0, "disagree": 2, "too_close_to_tell": 2}, "on_each_pair's_order": {"agree": 2, "disagree": 0, "too_close_to_tell": 4}, "mean_difference": -0.512, "mean_absolute_difference_as_percent_of_the_mean_size": 410.0, "mean_absolute_difference_in_changes_between_members_as_percent_of_their_mean_size": null}, "HSE06, relaxed against r²SCAN": {"on_each_member's_sign": {"agree": 0, "disagree": 0, "too_close_to_tell": 4}, "on_each_pair's_order": {"agree": 2, "disagree": 0, "too_close_to_tell": 4}, "mean_difference": -0.24, "mean_absolute_difference_as_percent_of_the_mean_size": 192.0, "mean_absolute_difference_in_changes_between_members_as_percent_of_their_mean_size": null}}}, {"quantity": "the mean over sites of the formation energy at charge +2, in eV", "methods_and_checks": ["Plane-wave PAW DFT, in periodic amorphous cells of about 72 metal atoms that a learned potential quenched and r²SCAN relaxed. r²SCAN found the structures, and the hybrids are single points there. DD-PBE0 has 1/ε∞ of exact exchange, and HISS is a double range-separated hybrid. \"HSE06, relaxed\" is no single point, but has each structure converged again in HSE06. At each charge DFT relaxed starting structures about the site, and for a full shell that stayed there a learned potential proposed more. The lowest form at the site was taken, which needn't be the lowest in the cell. Where hops were searched, it then settled, step by step, into any lower minimum that it reaches with its electrons kept, either over less than 0.2 eV or, if that minimum is no hop away, by a way no higher than its lowest hop. Values are for the settled form unless they say otherwise. A vacancy lies at that O site of the perfect film which is left over when all O are matched to those by the least movement, so it can move while trapped electrons stay on some of the same metals. An ionised one often settles at another site, and its main level then includes that move. Annealing, which wasn't done, would let an ionised one find lower sites and the glass close up further about it, and so raise its levels. A formation energy has the Fermi level at the conduction edge, counts O from ½O₂ and H from ½H₂ at rest, and has Kumagai and Oba's correction for a charge's images. A level (q/q′) is the Fermi level at which those charges tie. Levels are counted from the same method's conduction edge in the perfect cell, with its atoms at rest, so a negative one is in the gap and a positive one in the band. A site that has no such form, as one that traps nothing, has no value. Two sites of a cell that give the same values, as where they lead to one form, count once. The methods share their sites, so they can agree on a difference that is only the sites' scatter, and the margin is only about one standard error of a difference. From each method's conduction edge, 29 levels lay on average 0.57 eV higher in r²SCAN than in the RPA with G₀W₀'s edge, and 0.40 higher in HSE06 (19 and 14% of G₀W₀'s gap). DD-PBE0's and HISS's differed from the RPA's by 2 and 5% of it (root mean squares), though their gaps are 17% wider. In a larger sample r²SCAN's offset from the RPA was about 60% greater in Ga₂O₃ than in In-rich films, and HSE06's 35% (from seven and eight levels), so both probably understate a fall in levels with Ga. Shallow forms may ionise in a larger cell, and are commonest in films with little Ga. We found no measured thermodynamic level or formation energy of this defect in an amorphous film, so those and their trends with composition are unchecked. In crystalline ZnO, each method makes the vacancy deep, with no stable +1 charge, as is observed. Its filled level's depth there was 32% (1.0 eV) less than its absorption peak's energy in HSE06, which misses our bar of 0.8 eV, and 9 to 11% less in DD-PBE0 and HISS. With no bar set, 53 neutral vacancies' filled levels in amorphous InGaZnO₄ were compared with the mean optical depths of states in two sorts of transistor, which were put down to vacancies only by comparison with DFT. On average HSE06's were 17 and 31% too shallow, DD-PBE0's 36 and 13% too deep, and HISS's within 15%. HSE06's gap of amorphous InGaZnO₄ is 21% under measured ones, and DD-PBE0's and HISS's are 8 to 9% over."], "members": [{"member": "In:Ga:Zn = 1:1:0, cooled at 10 K/ps", "note": "Over 31 of 32 sites, with a standard error of about 0.14.", "r²SCAN": 2.73, "HSE06": 2.89, "DD-PBE0": 3.73, "HISS": 3.94, "HSE06, relaxed": 2.96}, {"member": "In:Ga:Zn = 1:1:1, cooled at 10 K/ps", "note": "Over 64 of 64 sites, with a standard error of about 0.08.", "r²SCAN": 2.97, "HSE06": 3.18, "DD-PBE0": 4.03, "HISS": 4.21, "HSE06, relaxed": 3.24}, {"member": "In:Ga:Zn = 1:1:2, cooled at 30 K/ps", "note": "Over 31 of 32 sites, with a standard error of about 0.11.", "r²SCAN": 3.25, "HSE06": 3.52, "DD-PBE0": 4.4, "HISS": 4.58, "HSE06, relaxed": 3.58}, {"member": "In:Ga:Zn = 1:1:4, cooled at 10 K/ps", "note": "Over 24 of 24 sites, with a standard error of about 0.14.", "r²SCAN": 3.17, "HSE06": 3.46, "DD-PBE0": 4.27, "HISS": 4.5, "HSE06, relaxed": 3.5}], "agreement": {"margin": 0.2, "all methods": {"on_each_member's_sign": {"agree": 4, "disagree": 0}, "on_each_pair's_order": {"agree": 4, "disagree": 0, "too_close_to_tell": 2}}, "HSE06 against r²SCAN": {"on_each_member's_sign": {"agree": 4, "disagree": 0}, "on_each_pair's_order": {"agree": 4, "disagree": 0, "too_close_to_tell": 2}, "mean_difference": 0.233, "mean_absolute_difference_as_percent_of_the_mean_size": 7.7, "mean_absolute_difference_in_changes_between_members_as_percent_of_their_mean_size": 25.6}, "DD-PBE0 against r²SCAN": {"on_each_member's_sign": {"agree": 4, "disagree": 0}, "on_each_pair's_order": {"agree": 4, "disagree": 0, "too_close_to_tell": 2}, "mean_difference": 1.08, "mean_absolute_difference_as_percent_of_the_mean_size": 35.6, "mean_absolute_difference_in_changes_between_members_as_percent_of_their_mean_size": 27.8}, "HISS against r²SCAN": {"on_each_member's_sign": {"agree": 4, "disagree": 0}, "on_each_pair's_order": {"agree": 4, "disagree": 0, "too_close_to_tell": 2}, "mean_difference": 1.28, "mean_absolute_difference_as_percent_of_the_mean_size": 42.2, "mean_absolute_difference_in_changes_between_members_as_percent_of_their_mean_size": 25.6}, "HSE06, relaxed against r²SCAN": {"on_each_member's_sign": {"agree": 4, "disagree": 0}, "on_each_pair's_order": {"agree": 4, "disagree": 0, "too_close_to_tell": 2}, "mean_difference": 0.29, "mean_absolute_difference_as_percent_of_the_mean_size": 9.6, "mean_absolute_difference_in_changes_between_members_as_percent_of_their_mean_size": 20.5}}}, {"quantity": "the mean over sites of the formation energy at charge 0, in eV", "methods_and_checks": ["Plane-wave PAW DFT, in periodic amorphous cells of about 72 metal atoms that a learned potential quenched and r²SCAN relaxed. r²SCAN found the structures, and the hybrids are single points there. DD-PBE0 has 1/ε∞ of exact exchange, and HISS is a double range-separated hybrid. \"HSE06, relaxed\" is no single point, but has each structure converged again in HSE06. At each charge DFT relaxed starting structures about the site, and for a full shell that stayed there a learned potential proposed more. The lowest form at the site was taken, which needn't be the lowest in the cell. Where hops were searched, it then settled, step by step, into any lower minimum that it reaches with its electrons kept, either over less than 0.2 eV or, if that minimum is no hop away, by a way no higher than its lowest hop. Values are for the settled form unless they say otherwise. A vacancy lies at that O site of the perfect film which is left over when all O are matched to those by the least movement, so it can move while trapped electrons stay on some of the same metals. An ionised one often settles at another site, and its main level then includes that move. Annealing, which wasn't done, would let an ionised one find lower sites and the glass close up further about it, and so raise its levels. A formation energy has the Fermi level at the conduction edge, counts O from ½O₂ and H from ½H₂ at rest, and has Kumagai and Oba's correction for a charge's images. A level (q/q′) is the Fermi level at which those charges tie. Levels are counted from the same method's conduction edge in the perfect cell, with its atoms at rest, so a negative one is in the gap and a positive one in the band. A site that has no such form, as one that traps nothing, has no value. Two sites of a cell that give the same values, as where they lead to one form, count once. The methods share their sites, so they can agree on a difference that is only the sites' scatter, and the margin is only about one standard error of a difference. From each method's conduction edge, 29 levels lay on average 0.57 eV higher in r²SCAN than in the RPA with G₀W₀'s edge, and 0.40 higher in HSE06 (19 and 14% of G₀W₀'s gap). DD-PBE0's and HISS's differed from the RPA's by 2 and 5% of it (root mean squares), though their gaps are 17% wider. In a larger sample r²SCAN's offset from the RPA was about 60% greater in Ga₂O₃ than in In-rich films, and HSE06's 35% (from seven and eight levels), so both probably understate a fall in levels with Ga. Shallow forms may ionise in a larger cell, and are commonest in films with little Ga. We found no measured thermodynamic level or formation energy of this defect in an amorphous film, so those and their trends with composition are unchecked. In crystalline ZnO, each method makes the vacancy deep, with no stable +1 charge, as is observed. Its filled level's depth there was 32% (1.0 eV) less than its absorption peak's energy in HSE06, which misses our bar of 0.8 eV, and 9 to 11% less in DD-PBE0 and HISS. With no bar set, 53 neutral vacancies' filled levels in amorphous InGaZnO₄ were compared with the mean optical depths of states in two sorts of transistor, which were put down to vacancies only by comparison with DFT. On average HSE06's were 17 and 31% too shallow, DD-PBE0's 36 and 13% too deep, and HISS's within 15%. HSE06's gap of amorphous InGaZnO₄ is 21% under measured ones, and DD-PBE0's and HISS's are 8 to 9% over."], "members": [{"member": "In:Ga:Zn = 1:1:0, cooled at 10 K/ps", "note": "Over 31 of 32 sites, with a standard error of about 0.09. At 1 of those 31 sites it rests on a form that is shallow in r²SCAN, with a filled level over the conduction edge or within 0.3 eV of it, and half or more of such forms ionised in a larger cell.", "r²SCAN": 3.74, "HSE06": 3.56, "DD-PBE0": 3.63, "HISS": 4.05, "HSE06, relaxed": 3.55}, {"member": "In:Ga:Zn = 1:1:1, cooled at 10 K/ps", "note": "Over 64 of 64 sites, with a standard error of about 0.06. At 6 of those 64 sites it rests on a form that is shallow in r²SCAN, with a filled level over the conduction edge or within 0.3 eV of it, and half or more of such forms ionised in a larger cell.", "r²SCAN": 3.7, "HSE06": 3.5, "DD-PBE0": 3.57, "HISS": 3.94, "HSE06, relaxed": 3.5}, {"member": "In:Ga:Zn = 1:1:2, cooled at 30 K/ps", "note": "Over 31 of 32 sites, with a standard error of about 0.07. At 1 of those 31 sites it rests on a form that is shallow in r²SCAN, with a filled level over the conduction edge or within 0.3 eV of it, and half or more of such forms ionised in a larger cell.", "r²SCAN": 3.64, "HSE06": 3.48, "DD-PBE0": 3.56, "HISS": 3.95, "HSE06, relaxed": 3.48}, {"member": "In:Ga:Zn = 1:1:4, cooled at 10 K/ps", "note": "Over 24 of 24 sites, with a standard error of about 0.07. At 2 of those 24 sites it rests on a form that is shallow in r²SCAN, with a filled level over the conduction edge or within 0.3 eV of it, and half or more of such forms ionised in a larger cell.", "r²SCAN": 3.67, "HSE06": 3.52, "DD-PBE0": 3.59, "HISS": 4.0, "HSE06, relaxed": 3.51}], "agreement": {"margin": 0.12, "all methods": {"on_each_member's_sign": {"agree": 4, "disagree": 0}, "on_each_pair's_order": {"agree": 0, "disagree": 0, "too_close_to_tell": 6}}, "HSE06 against r²SCAN": {"on_each_member's_sign": {"agree": 4, "disagree": 0}, "on_each_pair's_order": {"agree": 0, "disagree": 0, "too_close_to_tell": 6}, "mean_difference": -0.173, "mean_absolute_difference_as_percent_of_the_mean_size": 4.7, "mean_absolute_difference_in_changes_between_members_as_percent_of_their_mean_size": null}, "DD-PBE0 against r²SCAN": {"on_each_member's_sign": {"agree": 4, "disagree": 0}, "on_each_pair's_order": {"agree": 0, "disagree": 0, "too_close_to_tell": 6}, "mean_difference": -0.1, "mean_absolute_difference_as_percent_of_the_mean_size": 2.7, "mean_absolute_difference_in_changes_between_members_as_percent_of_their_mean_size": null}, "HISS against r²SCAN": {"on_each_member's_sign": {"agree": 4, "disagree": 0}, "on_each_pair's_order": {"agree": 0, "disagree": 0, "too_close_to_tell": 6}, "mean_difference": 0.297, "mean_absolute_difference_as_percent_of_the_mean_size": 8.1, "mean_absolute_difference_in_changes_between_members_as_percent_of_their_mean_size": null}, "HSE06, relaxed against r²SCAN": {"on_each_member's_sign": {"agree": 4, "disagree": 0}, "on_each_pair's_order": {"agree": 0, "disagree": 0, "too_close_to_tell": 6}, "mean_difference": -0.178, "mean_absolute_difference_as_percent_of_the_mean_size": 4.8, "mean_absolute_difference_in_changes_between_members_as_percent_of_their_mean_size": null}}}, {"quantity": "the mean over sites of the trapped electrons' Kohn–Sham level, where it's the highest filled one, at charge 0, from the conduction edge, in eV", "methods_and_checks": ["Plane-wave PAW DFT, in periodic amorphous cells of about 72 metal atoms that a learned potential quenched and r²SCAN relaxed. r²SCAN found the structures, and the hybrids are single points there. DD-PBE0 has 1/ε∞ of exact exchange, and HISS is a double range-separated hybrid. \"HSE06, relaxed\" is no single point, but has each structure converged again in HSE06. At each charge DFT relaxed starting structures about the site, and for a full shell that stayed there a learned potential proposed more. The lowest form at the site was taken, which needn't be the lowest in the cell. Where hops were searched, it then settled, step by step, into any lower minimum that it reaches with its electrons kept, either over less than 0.2 eV or, if that minimum is no hop away, by a way no higher than its lowest hop. Values are for the settled form unless they say otherwise. A vacancy lies at that O site of the perfect film which is left over when all O are matched to those by the least movement, so it can move while trapped electrons stay on some of the same metals. An ionised one often settles at another site, and its main level then includes that move. Annealing, which wasn't done, would let an ionised one find lower sites and the glass close up further about it, and so raise its levels. A formation energy has the Fermi level at the conduction edge, counts O from ½O₂ and H from ½H₂ at rest, and has Kumagai and Oba's correction for a charge's images. A level (q/q′) is the Fermi level at which those charges tie. Levels are counted from the same method's conduction edge in the perfect cell, with its atoms at rest, so a negative one is in the gap and a positive one in the band. A site that has no such form, as one that traps nothing, has no value. Two sites of a cell that give the same values, as where they lead to one form, count once. The methods share their sites, so they can agree on a difference that is only the sites' scatter, and the margin is only about one standard error of a difference. From each method's conduction edge, 29 levels lay on average 0.57 eV higher in r²SCAN than in the RPA with G₀W₀'s edge, and 0.40 higher in HSE06 (19 and 14% of G₀W₀'s gap). DD-PBE0's and HISS's differed from the RPA's by 2 and 5% of it (root mean squares), though their gaps are 17% wider. In a larger sample r²SCAN's offset from the RPA was about 60% greater in Ga₂O₃ than in In-rich films, and HSE06's 35% (from seven and eight levels), so both probably understate a fall in levels with Ga. Shallow forms may ionise in a larger cell, and are commonest in films with little Ga. We found no measured thermodynamic level or formation energy of this defect in an amorphous film, so those and their trends with composition are unchecked. In crystalline ZnO, each method makes the vacancy deep, with no stable +1 charge, as is observed. Its filled level's depth there was 32% (1.0 eV) less than its absorption peak's energy in HSE06, which misses our bar of 0.8 eV, and 9 to 11% less in DD-PBE0 and HISS. With no bar set, 53 neutral vacancies' filled levels in amorphous InGaZnO₄ were compared with the mean optical depths of states in two sorts of transistor, which were put down to vacancies only by comparison with DFT. On average HSE06's were 17 and 31% too shallow, DD-PBE0's 36 and 13% too deep, and HISS's within 15%. HSE06's gap of amorphous InGaZnO₄ is 21% under measured ones, and DD-PBE0's and HISS's are 8 to 9% over."], "members": [{"member": "In:Ga:Zn = 1:1:0, cooled at 10 K/ps", "note": "Over 31 of 32 sites, with a standard error of about 0.08. It leaves out any site whose level is buried in the valence band in one of these methods, and so may be too shallow. At 1 of those 31 sites it rests on a form that is shallow in r²SCAN, with a filled level over the conduction edge or within 0.3 eV of it, and half or more of such forms ionised in a larger cell.", "r²SCAN": -0.85, "HSE06": -1.43, "DD-PBE0": -2.27, "HISS": -1.97, "HSE06, relaxed": -1.53}, {"member": "In:Ga:Zn = 1:1:1, cooled at 10 K/ps", "note": "Over 62 of 64 sites, with a standard error of about 0.05. It leaves out any site whose level is buried in the valence band in one of these methods, and so may be too shallow. At 6 of those 62 sites it rests on a form that is shallow in r²SCAN, with a filled level over the conduction edge or within 0.3 eV of it, and half or more of such forms ionised in a larger cell.", "r²SCAN": -0.68, "HSE06": -1.27, "DD-PBE0": -2.11, "HISS": -1.77, "HSE06, relaxed": -1.36}, {"member": "In:Ga:Zn = 1:1:2, cooled at 30 K/ps", "note": "Over 30 of 32 sites, with a standard error of about 0.06. It leaves out any site whose level is buried in the valence band in one of these methods, and so may be too shallow. At 1 of those 30 sites it rests on a form that is shallow in r²SCAN, with a filled level over the conduction edge or within 0.3 eV of it, and half or more of such forms ionised in a larger cell.", "r²SCAN": -0.83, "HSE06": -1.49, "DD-PBE0": -2.38, "HISS": -2.04, "HSE06, relaxed": -1.53}, {"member": "In:Ga:Zn = 1:1:4, cooled at 10 K/ps", "note": "Over 23 of 24 sites, with a standard error of about 0.08. It leaves out any site whose level is buried in the valence band in one of these methods, and so may be too shallow. At 2 of those 23 sites it rests on a form that is shallow in r²SCAN, with a filled level over the conduction edge or within 0.3 eV of it, and half or more of such forms ionised in a larger cell.", "r²SCAN": -0.75, "HSE06": -1.42, "DD-PBE0": -2.24, "HISS": -1.95, "HSE06, relaxed": -1.44}], "agreement": {"margin": 0.12, "all methods": {"on_each_member's_sign": {"agree": 4, "disagree": 0}, "on_each_pair's_order": {"agree": 2, "disagree": 0, "too_close_to_tell": 4}}, "HSE06 against r²SCAN": {"on_each_member's_sign": {"agree": 4, "disagree": 0}, "on_each_pair's_order": {"agree": 2, "disagree": 0, "too_close_to_tell": 4}, "mean_difference": -0.625, "mean_absolute_difference_as_percent_of_the_mean_size": 80.4, "mean_absolute_difference_in_changes_between_members_as_percent_of_their_mean_size": null}, "DD-PBE0 against r²SCAN": {"on_each_member's_sign": {"agree": 4, "disagree": 0}, "on_each_pair's_order": {"agree": 2, "disagree": 0, "too_close_to_tell": 4}, "mean_difference": -1.47, "mean_absolute_difference_as_percent_of_the_mean_size": 189.4, "mean_absolute_difference_in_changes_between_members_as_percent_of_their_mean_size": null}, "HISS against r²SCAN": {"on_each_member's_sign": {"agree": 4, "disagree": 0}, "on_each_pair's_order": {"agree": 2, "disagree": 0, "too_close_to_tell": 4}, "mean_difference": -1.16, "mean_absolute_difference_as_percent_of_the_mean_size": 148.6, "mean_absolute_difference_in_changes_between_members_as_percent_of_their_mean_size": null}, "HSE06, relaxed against r²SCAN": {"on_each_member's_sign": {"agree": 4, "disagree": 0}, "on_each_pair's_order": {"agree": 2, "disagree": 0, "too_close_to_tell": 4}, "mean_difference": -0.688, "mean_absolute_difference_as_percent_of_the_mean_size": 88.4, "mean_absolute_difference_in_changes_between_members_as_percent_of_their_mean_size": null}}}, {"quantity": "the mean over sites of the barrier of the lowest hop found at charge +2 (the vacancy moves), in eV", "methods_and_checks": ["Plane-wave PAW DFT, in periodic amorphous cells of about 72 metal atoms that a learned potential quenched and r²SCAN relaxed. r²SCAN found the structures, and the hybrids are single points there. DD-PBE0 has 1/ε∞ of exact exchange, and HISS is a double range-separated hybrid. \"HSE06, relaxed\" is no single point, but has each structure converged again in HSE06. At each charge DFT relaxed starting structures about the site, and for a full shell that stayed there a learned potential proposed more. The lowest form at the site was taken, which needn't be the lowest in the cell. Where hops were searched, it then settled, step by step, into any lower minimum that it reaches with its electrons kept, either over less than 0.2 eV or, if that minimum is no hop away, by a way no higher than its lowest hop. Values are for the settled form unless they say otherwise. A vacancy lies at that O site of the perfect film which is left over when all O are matched to those by the least movement, so it can move while trapped electrons stay on some of the same metals. An ionised one often settles at another site, and its main level then includes that move. Annealing, which wasn't done, would let an ionised one find lower sites and the glass close up further about it, and so raise its levels. A hop moves an O or H by over 1.5 Å to another site, or changes what an H is bonded to. It keeps any trapped electrons at every minimum and saddle on its way, and in r²SCAN has a barrier back of at least 0.15 eV. Its barrier is r²SCAN's highest saddle over the start, with no zero-point energy or correction for images. Where it has several, those within 0.1 eV of that one were tested too, and some lower ones, as where its prefactor is large. Its rate adds the waiting time over any of them that lengthens the wait by a quarter or more in some method. An untested one may still be the slowest. A rate is along that one way, and counts no time in any minimum but the start. A hop's end may fall further. A single hop may be undone, so these aren't the activation energies of diffusion. A hop is a site's lowest of its sort in r²SCAN, even where the defect would sooner ionise. A site has no value where none of that sort was converged, and may have none where its search suggests a lower one, so those that have one needn't be typical. Nor has it one in a method in which the hop is shallow, with a filled level at its start or a counted saddle over the conduction edge or within 0.3 eV of it. Two sites of a cell that give the same values, as where they lead to one form, count once. The methods share their sites, so they can agree on a difference that is only the sites' scatter, and the margin is only about one standard error of a difference. Against the RPA at the same structures, 36 barriers of defects with H were on average 12% lower in r²SCAN, and 7 to 8% in HSE06 and DD-PBE0, while HISS's scattered by 12%. For 24 of bare vacancies, the root mean square difference was 5% in HSE06 and DD-PBE0, 10% in r²SCAN and 14% in HISS. Converged again in cells eight times as large, in r²SCAN at the lower cutoff, 61 barriers moved by 0.10 eV (root mean square; 12% of their mean), and most where the defect rearranges the film widely. Nine more had saddles whose filled level lay over r²SCAN's conduction edge or within 0.3 eV of it, and at least four of those ionised. Even with their electrons kept at the defect, the nine fell by 25% on average (17% in HSE06 at those structures), and two by over 75%. We found no measured barrier or rate that is known to be this defect's, so these values are unchecked. Models of films' anneals and transistors' drift that were built on like calculations have missed their tests against measurements."], "members": [{"member": "In:Ga:Zn = 1:1:0, cooled at 10 K/ps", "note": "Over 29 of 32 sites, with a standard error of about 0.06.", "r²SCAN": 0.64, "HSE06": 0.67, "DD-PBE0": 0.67, "HISS": 0.71, "HSE06, relaxed": 0.67}, {"member": "In:Ga:Zn = 1:1:1, cooled at 10 K/ps", "note": "Over 58 of 64 sites, with a standard error of about 0.04.", "r²SCAN": 0.58, "HSE06": 0.61, "DD-PBE0": 0.63, "HISS": 0.67, "HSE06, relaxed": 0.61}, {"member": "In:Ga:Zn = 1:1:2, cooled at 30 K/ps", "note": "Over 30 of 32 sites, with a standard error of about 0.06.", "r²SCAN": 0.64, "HSE06": 0.66, "DD-PBE0": 0.68, "HISS": 0.73, "HSE06, relaxed": 0.66}, {"member": "In:Ga:Zn = 1:1:4, cooled at 10 K/ps", "note": "Over 22 of 24 sites, with a standard error of about 0.06.", "r²SCAN": 0.55, "HSE06": 0.59, "DD-PBE0": 0.6, "HISS": 0.66, "HSE06, relaxed": 0.59}], "agreement": {"margin": 0.08, "all methods": {"on_each_member's_sign": {"agree": 4, "disagree": 0}, "on_each_pair's_order": {"agree": 0, "disagree": 0, "too_close_to_tell": 6}}, "HSE06 against r²SCAN": {"on_each_member's_sign": {"agree": 4, "disagree": 0}, "on_each_pair's_order": {"agree": 0, "disagree": 0, "too_close_to_tell": 6}, "mean_difference": 0.03, "mean_absolute_difference_as_percent_of_the_mean_size": 5.0, "mean_absolute_difference_in_changes_between_members_as_percent_of_their_mean_size": null}, "DD-PBE0 against r²SCAN": {"on_each_member's_sign": {"agree": 4, "disagree": 0}, "on_each_pair's_order": {"agree": 0, "disagree": 0, "too_close_to_tell": 6}, "mean_difference": 0.0425, "mean_absolute_difference_as_percent_of_the_mean_size": 7.1, "mean_absolute_difference_in_changes_between_members_as_percent_of_their_mean_size": null}, "HISS against r²SCAN": {"on_each_member's_sign": {"agree": 4, "disagree": 0}, "on_each_pair's_order": {"agree": 0, "disagree": 0, "too_close_to_tell": 6}, "mean_difference": 0.09, "mean_absolute_difference_as_percent_of_the_mean_size": 14.9, "mean_absolute_difference_in_changes_between_members_as_percent_of_their_mean_size": null}, "HSE06, relaxed against r²SCAN": {"on_each_member's_sign": {"agree": 4, "disagree": 0}, "on_each_pair's_order": {"agree": 0, "disagree": 0, "too_close_to_tell": 6}, "mean_difference": 0.03, "mean_absolute_difference_as_percent_of_the_mean_size": 5.0, "mean_absolute_difference_in_changes_between_members_as_percent_of_their_mean_size": null}}}, {"quantity": "the mean over sites of log10 of the rate per second of the lowest hop found at charge +2 (the vacancy moves), at 400 °C", "methods_and_checks": ["Plane-wave PAW DFT, in periodic amorphous cells of about 72 metal atoms that a learned potential quenched and r²SCAN relaxed. r²SCAN found the structures, and the hybrids are single points there. DD-PBE0 has 1/ε∞ of exact exchange, and HISS is a double range-separated hybrid. \"HSE06, relaxed\" is no single point, but has each structure converged again in HSE06. At each charge DFT relaxed starting structures about the site, and for a full shell that stayed there a learned potential proposed more. The lowest form at the site was taken, which needn't be the lowest in the cell. Where hops were searched, it then settled, step by step, into any lower minimum that it reaches with its electrons kept, either over less than 0.2 eV or, if that minimum is no hop away, by a way no higher than its lowest hop. Values are for the settled form unless they say otherwise. A vacancy lies at that O site of the perfect film which is left over when all O are matched to those by the least movement, so it can move while trapped electrons stay on some of the same metals. An ionised one often settles at another site, and its main level then includes that move. Annealing, which wasn't done, would let an ionised one find lower sites and the glass close up further about it, and so raise its levels. A hop moves an O or H by over 1.5 Å to another site, or changes what an H is bonded to. It keeps any trapped electrons at every minimum and saddle on its way, and in r²SCAN has a barrier back of at least 0.15 eV. Its barrier is r²SCAN's highest saddle over the start, with no zero-point energy or correction for images. Where it has several, those within 0.1 eV of that one were tested too, and some lower ones, as where its prefactor is large. Its rate adds the waiting time over any of them that lengthens the wait by a quarter or more in some method. An untested one may still be the slowest. A rate is along that one way, and counts no time in any minimum but the start. A hop's end may fall further. A single hop may be undone, so these aren't the activation energies of diffusion. A hop is a site's lowest of its sort in r²SCAN, even where the defect would sooner ionise. A site has no value where none of that sort was converged, and may have none where its search suggests a lower one, so those that have one needn't be typical. Nor has it one in a method in which the hop is shallow, with a filled level at its start or a counted saddle over the conduction edge or within 0.3 eV of it. Rates are from harmonic transition-state theory with quantum modes and no thermal expansion, times Skodje and Truhlar's tunnelling factor for a parabolic barrier. A prefactor is one saddle's rate divided by exp(−barrier/kT), so it includes the zero-point energy, which the barrier leaves out. Every method's rate has r²SCAN's prefactor, in which any other mode within 15 cm⁻¹ of zero counts as 15. Two sites of a cell that give the same values, as where they lead to one form, count once. The methods share their sites, so they can agree on a difference that is only the sites' scatter, and the margin is only about one standard error of a difference. Against the RPA at the same structures, 36 barriers of defects with H were on average 12% lower in r²SCAN, and 7 to 8% in HSE06 and DD-PBE0, while HISS's scattered by 12%. For 24 of bare vacancies, the root mean square difference was 5% in HSE06 and DD-PBE0, 10% in r²SCAN and 14% in HISS. Converged again in cells eight times as large, in r²SCAN at the lower cutoff, 61 barriers moved by 0.10 eV (root mean square; 12% of their mean), and most where the defect rearranges the film widely. Nine more had saddles whose filled level lay over r²SCAN's conduction edge or within 0.3 eV of it, and at least four of those ionised. Even with their electrons kept at the defect, the nine fell by 25% on average (17% in HSE06 at those structures), and two by over 75%. We found no measured barrier or rate that is known to be this defect's, so these values are unchecked. Models of films' anneals and transistors' drift that were built on like calculations have missed their tests against measurements."], "members": [{"member": "In:Ga:Zn = 1:1:0, cooled at 10 K/ps", "note": "Over 27 of 32 sites, with a standard error of about 0.45.", "r²SCAN": 8.3, "HSE06": 8.1, "DD-PBE0": 8.1, "HISS": 7.7, "HSE06, relaxed": 8.1}, {"member": "In:Ga:Zn = 1:1:1, cooled at 10 K/ps", "note": "Over 58 of 64 sites, with a standard error of about 0.24. At 1 of the 64 sites the hop is too fast for the theory in some method, and the mean takes its formula's rate all the same, up to kT/h.", "r²SCAN": 8.7, "HSE06": 8.5, "DD-PBE0": 8.4, "HISS": 8.0, "HSE06, relaxed": 8.5}, {"member": "In:Ga:Zn = 1:1:2, cooled at 30 K/ps", "note": "Over 30 of 32 sites, with a standard error of about 0.35. At 1 of the 32 sites the hop is too fast for the theory in some method, and the mean takes its formula's rate all the same, up to kT/h.", "r²SCAN": 8.3, "HSE06": 8.1, "DD-PBE0": 8.1, "HISS": 7.7, "HSE06, relaxed": 8.1}, {"member": "In:Ga:Zn = 1:1:4, cooled at 10 K/ps", "note": "Over 22 of 24 sites, with a standard error of about 0.46.", "r²SCAN": 9.0, "HSE06": 8.7, "DD-PBE0": 8.6, "HISS": 8.2, "HSE06, relaxed": 8.7}], "agreement": {"margin": 0.65, "all methods": {"on_each_member's_sign": {"agree": 4, "disagree": 0}, "on_each_pair's_order": {"agree": 0, "disagree": 0, "too_close_to_tell": 6}}, "HSE06 against r²SCAN": {"on_each_member's_sign": {"agree": 4, "disagree": 0}, "on_each_pair's_order": {"agree": 0, "disagree": 0, "too_close_to_tell": 6}, "mean_difference": -0.225, "mean_absolute_difference_as_percent_of_the_mean_size": 2.6, "mean_absolute_difference_in_changes_between_members_as_percent_of_their_mean_size": null}, "DD-PBE0 against r²SCAN": {"on_each_member's_sign": {"agree": 4, "disagree": 0}, "on_each_pair's_order": {"agree": 0, "disagree": 0, "too_close_to_tell": 6}, "mean_difference": -0.275, "mean_absolute_difference_as_percent_of_the_mean_size": 3.2, "mean_absolute_difference_in_changes_between_members_as_percent_of_their_mean_size": null}, "HISS against r²SCAN": {"on_each_member's_sign": {"agree": 4, "disagree": 0}, "on_each_pair's_order": {"agree": 0, "disagree": 0, "too_close_to_tell": 6}, "mean_difference": -0.675, "mean_absolute_difference_as_percent_of_the_mean_size": 7.9, "mean_absolute_difference_in_changes_between_members_as_percent_of_their_mean_size": null}, "HSE06, relaxed against r²SCAN": {"on_each_member's_sign": {"agree": 4, "disagree": 0}, "on_each_pair's_order": {"agree": 0, "disagree": 0, "too_close_to_tell": 6}, "mean_difference": -0.225, "mean_absolute_difference_as_percent_of_the_mean_size": 2.6, "mean_absolute_difference_in_changes_between_members_as_percent_of_their_mean_size": null}}}, {"quantity": "the mean over sites of the barrier of the lowest hop found at charge 0 (the vacancy moves), in eV", "methods_and_checks": ["Plane-wave PAW DFT, in periodic amorphous cells of about 72 metal atoms that a learned potential quenched and r²SCAN relaxed. r²SCAN found the structures, and the hybrids are single points there. DD-PBE0 has 1/ε∞ of exact exchange, and HISS is a double range-separated hybrid. \"HSE06, relaxed\" is no single point, but has each structure converged again in HSE06. At each charge DFT relaxed starting structures about the site, and for a full shell that stayed there a learned potential proposed more. The lowest form at the site was taken, which needn't be the lowest in the cell. Where hops were searched, it then settled, step by step, into any lower minimum that it reaches with its electrons kept, either over less than 0.2 eV or, if that minimum is no hop away, by a way no higher than its lowest hop. Values are for the settled form unless they say otherwise. A vacancy lies at that O site of the perfect film which is left over when all O are matched to those by the least movement, so it can move while trapped electrons stay on some of the same metals. An ionised one often settles at another site, and its main level then includes that move. Annealing, which wasn't done, would let an ionised one find lower sites and the glass close up further about it, and so raise its levels. A hop moves an O or H by over 1.5 Å to another site, or changes what an H is bonded to. It keeps any trapped electrons at every minimum and saddle on its way, and in r²SCAN has a barrier back of at least 0.15 eV. Its barrier is r²SCAN's highest saddle over the start, with no zero-point energy or correction for images. Where it has several, those within 0.1 eV of that one were tested too, and some lower ones, as where its prefactor is large. Its rate adds the waiting time over any of them that lengthens the wait by a quarter or more in some method. An untested one may still be the slowest. A rate is along that one way, and counts no time in any minimum but the start. A hop's end may fall further. A single hop may be undone, so these aren't the activation energies of diffusion. A hop is a site's lowest of its sort in r²SCAN, even where the defect would sooner ionise. A site has no value where none of that sort was converged, and may have none where its search suggests a lower one, so those that have one needn't be typical. Nor has it one in a method in which the hop is shallow, with a filled level at its start or a counted saddle over the conduction edge or within 0.3 eV of it. Two sites of a cell that give the same values, as where they lead to one form, count once. The methods share their sites, so they can agree on a difference that is only the sites' scatter, and the margin is only about one standard error of a difference. Against the RPA at the same structures, 36 barriers of defects with H were on average 12% lower in r²SCAN, and 7 to 8% in HSE06 and DD-PBE0, while HISS's scattered by 12%. For 24 of bare vacancies, the root mean square difference was 5% in HSE06 and DD-PBE0, 10% in r²SCAN and 14% in HISS. Converged again in cells eight times as large, in r²SCAN at the lower cutoff, 61 barriers moved by 0.10 eV (root mean square; 12% of their mean), and most where the defect rearranges the film widely. Nine more had saddles whose filled level lay over r²SCAN's conduction edge or within 0.3 eV of it, and at least four of those ionised. Even with their electrons kept at the defect, the nine fell by 25% on average (17% in HSE06 at those structures), and two by over 75%. We found no measured barrier or rate that is known to be this defect's, so these values are unchecked. Models of films' anneals and transistors' drift that were built on like calculations have missed their tests against measurements."], "members": [{"member": "In:Ga:Zn = 1:1:0, cooled at 10 K/ps", "note": "Over 21 of 32 sites, with a standard error of about 0.14. In r²SCAN the defect would probably ionise first at 19 of them, and the hop is shallow at 18 of them, where a larger cell would probably lower its barrier.", "DD-PBE0": 1.87}, {"member": "In:Ga:Zn = 1:1:1, cooled at 10 K/ps", "note": "Over 44 of 64 sites, with a standard error of about 0.10. In r²SCAN the defect would probably ionise first at 38 of them, and the hop is shallow at 34 of them, where a larger cell would probably lower its barrier.", "DD-PBE0": 1.75}, {"member": "In:Ga:Zn = 1:1:2, cooled at 30 K/ps", "note": "Over 26 of 32 sites, with a standard error of about 0.12. In r²SCAN the defect would probably ionise first at 23 of them, and the hop is shallow at 19 of them, where a larger cell would probably lower its barrier.", "DD-PBE0": 1.88}, {"member": "In:Ga:Zn = 1:1:4, cooled at 10 K/ps", "note": "Over 19 of 24 sites, with a standard error of about 0.10. In r²SCAN the defect would probably ionise first at 19 of them, and the hop is shallow at 16 of them, where a larger cell would probably lower its barrier.", "DD-PBE0": 2.0}]}, {"quantity": "the mean over sites of log10 of the rate per second of the lowest hop found at charge 0 (the vacancy moves), at 400 °C", "methods_and_checks": ["Plane-wave PAW DFT, in periodic amorphous cells of about 72 metal atoms that a learned potential quenched and r²SCAN relaxed. r²SCAN found the structures, and the hybrids are single points there. DD-PBE0 has 1/ε∞ of exact exchange, and HISS is a double range-separated hybrid. \"HSE06, relaxed\" is no single point, but has each structure converged again in HSE06. At each charge DFT relaxed starting structures about the site, and for a full shell that stayed there a learned potential proposed more. The lowest form at the site was taken, which needn't be the lowest in the cell. Where hops were searched, it then settled, step by step, into any lower minimum that it reaches with its electrons kept, either over less than 0.2 eV or, if that minimum is no hop away, by a way no higher than its lowest hop. Values are for the settled form unless they say otherwise. A vacancy lies at that O site of the perfect film which is left over when all O are matched to those by the least movement, so it can move while trapped electrons stay on some of the same metals. An ionised one often settles at another site, and its main level then includes that move. Annealing, which wasn't done, would let an ionised one find lower sites and the glass close up further about it, and so raise its levels. A hop moves an O or H by over 1.5 Å to another site, or changes what an H is bonded to. It keeps any trapped electrons at every minimum and saddle on its way, and in r²SCAN has a barrier back of at least 0.15 eV. Its barrier is r²SCAN's highest saddle over the start, with no zero-point energy or correction for images. Where it has several, those within 0.1 eV of that one were tested too, and some lower ones, as where its prefactor is large. Its rate adds the waiting time over any of them that lengthens the wait by a quarter or more in some method. An untested one may still be the slowest. A rate is along that one way, and counts no time in any minimum but the start. A hop's end may fall further. A single hop may be undone, so these aren't the activation energies of diffusion. A hop is a site's lowest of its sort in r²SCAN, even where the defect would sooner ionise. A site has no value where none of that sort was converged, and may have none where its search suggests a lower one, so those that have one needn't be typical. Nor has it one in a method in which the hop is shallow, with a filled level at its start or a counted saddle over the conduction edge or within 0.3 eV of it. Rates are from harmonic transition-state theory with quantum modes and no thermal expansion, times Skodje and Truhlar's tunnelling factor for a parabolic barrier. A prefactor is one saddle's rate divided by exp(−barrier/kT), so it includes the zero-point energy, which the barrier leaves out. Every method's rate has r²SCAN's prefactor, in which any other mode within 15 cm⁻¹ of zero counts as 15. Two sites of a cell that give the same values, as where they lead to one form, count once. The methods share their sites, so they can agree on a difference that is only the sites' scatter, and the margin is only about one standard error of a difference. Against the RPA at the same structures, 36 barriers of defects with H were on average 12% lower in r²SCAN, and 7 to 8% in HSE06 and DD-PBE0, while HISS's scattered by 12%. For 24 of bare vacancies, the root mean square difference was 5% in HSE06 and DD-PBE0, 10% in r²SCAN and 14% in HISS. Converged again in cells eight times as large, in r²SCAN at the lower cutoff, 61 barriers moved by 0.10 eV (root mean square; 12% of their mean), and most where the defect rearranges the film widely. Nine more had saddles whose filled level lay over r²SCAN's conduction edge or within 0.3 eV of it, and at least four of those ionised. Even with their electrons kept at the defect, the nine fell by 25% on average (17% in HSE06 at those structures), and two by over 75%. We found no measured barrier or rate that is known to be this defect's, so these values are unchecked. Models of films' anneals and transistors' drift that were built on like calculations have missed their tests against measurements."], "members": [{"member": "In:Ga:Zn = 1:1:0, cooled at 10 K/ps", "note": "Over 21 of 32 sites, with a standard error of about 0.94. In r²SCAN the defect would probably ionise first at 19 of them, and the hop is shallow at 18 of them, where a larger cell would probably lower its barrier.", "DD-PBE0": 0.3}, {"member": "In:Ga:Zn = 1:1:1, cooled at 10 K/ps", "note": "Over 44 of 64 sites, with a standard error of about 0.66. In r²SCAN the defect would probably ionise first at 38 of them, and the hop is shallow at 34 of them, where a larger cell would probably lower its barrier.", "DD-PBE0": 0.7}, {"member": "In:Ga:Zn = 1:1:2, cooled at 30 K/ps", "note": "Over 25 of 32 sites, with a standard error of about 0.84. In r²SCAN the defect would probably ionise first at 22 of them, and the hop is shallow at 19 of them, where a larger cell would probably lower its barrier.", "DD-PBE0": -0.2}, {"member": "In:Ga:Zn = 1:1:4, cooled at 10 K/ps", "note": "Over 19 of 24 sites, with a standard error of about 0.73. In r²SCAN the defect would probably ionise first at 19 of them, and the hop is shallow at 16 of them, where a larger cell would probably lower its barrier.", "DD-PBE0": -0.8}]}]}